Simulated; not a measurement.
{"formula": "Nb4Mo", "space_group": "I4/m", "property": "relaxed structure and formation energy", "method": {"name": "r²SCAN", "program": "dft", "known_error": "On alloys and other crystals with few anions or none in our tests, it missed measured formation enthalpies by 0.05 eV per atom and volumes by 1.5% on average. Its competing phases and elements may have used any of our builds. Put on one zero, their energies agreed within 0.13 meV per atom in nine of ten, but about one magnetic run in fifty ended in another state."}, "notes": ["A learned potential took the relaxation's first steps, and DFT finished it. No distortion of lower symmetry was looked for, except any that an order of spins or orbitals brings, so the crystal may be unstable against one.", "The hull is built from a list of measured and predicted phases of these elements, in the same method. Most of those were relaxed by a learned potential and then loosely by DFT, which in a few left the potential's cell as it was.", "In our tests the cohesive energies of 22 transition metals missed by 0.4 eV per atom on average, and a compound carries its elements' errors in proportion.", "The states at the Fermi level are averaged over about 0.1 eV.", "The formation energy is relative to bcc Nb and bcc Mo.", "Our list of phases has no other structure of this formula, so none was compared."], "values": {"formation_energy_eV_per_atom": -0.055, "energy_above_hull_meV_per_atom": 5, "cohesive_energy_eV_per_atom": 6.33, "band_gap_eV": 0.0, "states_at_fermi_level_per_eV_per_atom": 1.13, "unenhanced_sommerfeld_coefficient_mJ_per_K2_per_mol_of_atoms": 2.67, "density_g_per_cm3": 8.89, "volume_Å3_per_atom": 17.47, "magnetic_order": "none", "dimensions_of_bonding": 3, "is_polar": false, "nearest_neighbours_Å": {"Nb–Mo": 2.79}, "neighbours": {"Nb": "3 Mo (2 at 2.79 and 1 at 3.33 Å) and 11 Nb at 2.86 to 3.34 Å", "Mo": "12 Nb (8 at 2.79 and 4 at 3.33 Å) and 2 Mo at 3.24 Å"}, "lowest_mixture_of_other_formulas": [{"formula": "Nb2Mo", "space_group": "I4/mmm", "share_of_atoms": 0.6, "formation_energy_eV_per_atom": -0.1, "structure_is_from": "Alexandria"}, {"formula": "Nb", "share_of_atoms": 0.4}], "energy_above_that_mixture_meV_per_atom": 5}, "structure": {"cell": {"a": 7.34, "c": 3.242}, "sites": [["Nb", "8h", 0.2064, 0.4041, 0], ["Mo", "2a", 0, 0, 0]], "relaxed_in": "r²SCAN", "before_relaxation": {"source": "a guess, made by putting other elements into another crystal's structure, and relaxing or resizing it with learned potentials", "space_group": "I4/m", "cell": {"a": 7.387, "c": 3.257}, "sites": [["Nb", "8h", 0.2086, 0.4037, 0], ["Mo", "2a", 0, 0, 0]]}}, "notes_on_the_results": {"notes": ["The relaxed crystal is itself among the listed phases, one built by analogy with a form of Ta₄Mo.", "No lower state came from starting with parallel or opposed spins."]}, "run_times": {"relaxation_and_ground_state": ["The learned potential PET-MAD, first guess at the structure, which DFT may not use (5 atoms): 11 s on 4 vCPUs (AMD EPYC).", "r²SCAN single point, 16 runs: from 6 s (5 atoms, 375 k-points, light settings) to 18 s (5 atoms, 375 k-points, spin-polarised, light settings) on 4 vCPUs (AMD EPYC), summing to 2.9 min.", "r²SCAN single point, 2 runs (10 atoms, 192 k-points, spin-polarised, light settings): 7 to 14 s each on 16 vCPUs (AMD EPYC).", "r²SCAN relaxation (5 atoms, 648 k-points, 5 steps): 6 s on 16 vCPUs (AMD EPYC).", "r²SCAN single point with band energies (5 atoms, 648 k-points, bands at 317 k-points): 12 s on 4 vCPUs (AMD EPYC).", "Together these used 20 vCPU-minutes."]}}